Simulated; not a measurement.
{"formula": "HfCo2Zn", "space_group": "P4/mmm", "property": "altermagnetism and spin splitting", "method": {"name": "r²SCAN", "program": "dft", "known_error": "Its classing of a given order agreed with a second analysis for all 137 antiferromagnets in our tests, so it is as sure as the calculated order and structure."}, "notes": ["The values leave out spin–orbit coupling.", "The remaining notes are on the crystal's structure and ground state.", "r²SCAN puts the magnetic metals Cr, Fe and Co too low in energy beside many of their compounds, so one that has been made can seem unstable, most of all where that element is among its competing phases.", "r²SCAN can give a metal moments that are too large, or that the real one lacks, and can choose the wrong order."], "caution": "The crystal's structure or ground state is in some doubt; see the notes after the results.", "structure": {"cell": {"a": 4.088, "c": 3.216}, "sites": [["Hf", "1a", 0, 0, 0], ["Co", "2e", 0, 0.5, 0.5], ["Zn", "1c", 0.5, 0.5, 0]], "relaxed_in": "r²SCAN", "starting_structure": "a calculated one from the Open Quantum Materials Database"}, "values": {"is_altermagnet": false, "largest_spin_moment_within_a_sphere_μB": 1.07, "best_other_order_less_best_altermagnet_meV_per_magnetic_atom": -23}, "ground_state": {"method": "r²SCAN", "program": "dft", "energy_above_hull_meV_per_atom": 73, "magnetic_order": "antiferromagnetic"}, "notes_on_the_results": {"notes": ["In the calculated order, spins are parallel out to 2.89 Å, and opposed in all of the Co–Co pairs at 3.22 Å and in none at 4.09 Å. The real crystal's pattern can be another.", "It isn't an altermagnet, since a translation takes one spin's atoms to the other's, which makes the two spins' bands the same at every k-point. Of the orders that were searched, the best altermagnet lies 23 meV per Co higher. That compares the best order of each sort on the structure and k-points of the search's rougher runs, and so leaves out what each gains by relaxing.", "The remaining notes are on the crystal's structure and ground state.", "Another structure of this formula, one from the Materials Project in space group Fm-3m, lies 43 meV per atom below the crystal."]}}